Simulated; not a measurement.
{"formula": "K17Fe5O16", "space_group": "Cm", "property": "band gap", "method": {"name": "HSE06, without phonons or spin–orbit coupling", "program": "dft", "known_error": "In our tests on 44 magnetic insulators of 3d metals, HSE06 missed the measured gap, mostly an edge of absorption, by 0.7 eV on average, and was usually too wide."}, "notes": ["The least direct gap is taken within one spin.", "HSE06's band edges were sought on its k-mesh, at points where the ground state's bands lie at or near their edges, and where its own levels pointed to a narrower gap. So a place that symmetry doesn't fix is usually taken from those bands, and is only rough.", "Excitations within a partly filled d shell can absorb light far below this gap.", "Coordinates of k are in the reciprocal axes of the conventional cell.", "The remaining notes are on the crystal's structure and ground state.", "r²SCAN+U can choose the wrong magnetic order, or give one to a crystal that really has none."], "caution": "The crystal's structure or ground state is in some doubt; see the notes after the results.", "structure": {"cell": {"a": 6.699, "b": 35.842, "c": 6.687, "beta": 119.23}, "sites": [["K", "2a", 0, 0, 0], ["K", "4b", -0.0013, 0.1683, 0.0214], ["K", "4b", 0.0394, 0.4533, 0.4156], ["K", "4b", 0.041, 0.3607, 0.4316], ["K", "4b", 0.0556, 0.2666, 0.4256], ["K", "4b", 0.4405, 0.2256, 0.873], ["K", "4b", 0.4521, 0.1376, 0.8875], ["K", "4b", 0.4548, 0.0459, 0.8734], ["K", "4b", 0.4949, 0.4158, 0.2922], ["Fe", "2a", 0.9972, 0, 0.4901], ["Fe", "4b", 0.4966, 0.4107, 0.8029], ["Fe", "4b", 0.4959, 0.3212, 0.4993], ["O", "2a", 0.2669, 0, 0.4728], ["O", "2a", 0.73, 0, 0.206], ["O", "4b", -0.0008, 0.1286, 0.6126], ["O", "4b", 0.2262, 0.3151, 0.2172], ["O", "4b", 0.2282, 0.4074, 0.8219], ["O", "4b", 0.2629, 0.0926, 0.0876], ["O", "4b", 0.2644, 0.1866, 0.4796], ["O", "4b", 0.497, 0.457, 0.6585], ["O", "4b", 0.4959, 0.2869, 0.7132]], "relaxed_in": "r²SCAN+U (U = 2.5 eV on Fe)", "starting_structure": "a calculated one from the Materials Project"}, "values": {"band_gap_eV": 3.38, "gap_type": "indirect, but nearly direct", "valence_top_at": "near k = (0.17, 0.67, 0.11)", "conduction_bottom_at": "Γ", "least_direct_gap_eV": 3.4, "least_direct_gap_at": "Γ", "sizes_of_the_largest_moments_within_atomic_spheres_μB": {"Fe": 3.73, "O": 0.21}}, "ground_state": {"method": "r²SCAN+U", "program": "dft", "energy_above_hull_meV_per_atom": 0, "band_gap_eV": 2.48, "magnetic_order": "ferrimagnetic", "kind_of_order_is_decided_in_this_method": false}, "notes_on_the_results": {"notes": ["At their nearest, the two edges' k-points lie 0.28 Å⁻¹ apart.", "Both edges belong to the majority spin.", "The remaining notes are on the crystal's structure and ground state.", "The magnetic order is undecided, since the lowest states are too close to rank with confidence."]}, "run_times": {"this_property": ["HSE06 single point with band energies (38 atoms, 9 k-points, bands at 7 k-points, spin-polarised): 1.7 min on 32 vCPUs (AMD EPYC)."]}}